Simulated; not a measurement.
{"title": "The residual resistivity of TiSi2 (C54) with W on sites of Ti, 11.9 for each 100 of all its sites, which is 36% of its Ti sites", "composition, at.%": {"Ti": 21.4, "Si": 66.7, "W": 11.9}, "the perfect crystal": "TiSi2 (C54), Fddd (70)", "series": ["The residual resistivity of TiSi2 (C54) with W on sites of Ti", "The residual resistivity of TiSi2 (C54) with defects, about 12 for each 100 of all the crystal's sites", "The residual resistivity of silicides with W on sites of the other element, about 12 for each 100 of all the crystal's sites"], "method": "The Kubo–Greenwood formula, summed by our own script on the levels and velocities of plane-wave PAW DFT in VASP 6.6.1, in r²SCAN, PBEsol and LDA, all on structures that PBEsol relaxed at 400 eV on 2×2×2 k-points. Each method has one self-consistent run on each cell, on 8 other inequivalent k-points, at 400 eV, with a Gaussian smearing of 0.1 eV and the PBE PAW datasets Si, Ti_pv and W. The runs have no spin, and no moments were tried. A periodic cell conducts perfectly by itself, so each one's conductivity, as a mean over directions, was summed with an added scattering rate η of 0.1 to 0.5 eV (a Lorentzian's half width), and fitted to 1/(ρ + aη) + cη. The result is the cells' mean ρ, and the extrapolation is our own. The atoms are at rest, so it leaves out phonons, as well as grain boundaries, surfaces, spin–orbit coupling and localisation beyond the cell.", "structures found by": "Three supercells of different shapes each had 70 Ti and 140 Si sites. In each, 25 random Ti atoms were replaced by W. Each cell was shaken and relaxed on the learned potential PET-MAD, and PBEsol then relaxed its atoms and its cell. The disorder is frozen in, and wasn't annealed. We didn't calculate whether the crystal would hold so much, or would hold it in this form, so a real film may instead have other defects, clusters or a second phase.", "our tests": "We compared about 680 of our results with about 3 defects for each 100 sites, in PBEsol, with the dilute limit by another method and program, which they needn't match exactly. In hosts with ample carriers, about 530 defects with no spin gave a median of 0.99 times that limit, with four fifths between 0.78 and 1.22 times, and all between 0.3 and 2.5. Another 70 weak scatterers, whose limit is under 5 µΩ·cm, gave 0.8 to 2.3 times, and 34 that were run with spin 0.2 to 1.9. In semimetals and other hosts with few carriers, 46 gave 0.1 to 3.3 times. That leaves out the cases that we call unresolved and ten whose guests lay in another place, and no larger amount was compared. The functionals share these errors, so their spread is no bound on them.", "lab check": "This method narrowly passed its lab check on crystals. r²SCAN (or PBEsol, for three with moments) was off by a factor of 1.32 on average, where our limit for passing is 1.35, against the measured residual resistivities of 21 crystals with 2 to 26% of vacancies or solutes. It gave 0.6 to 1.3 times the measured value, but 3.5 times for one nitride whose perfect crystal is unstable. It put in the right order all ten pairs that differ only in amount, and whose measured values differ by over 20%. None had interstitials or exchanged atoms, and none was of NiAl, TiN, Ru, Mo, Rh or Ir.", "results": {"r²SCAN": {"the residual resistivity, in µΩ·cm": 85.2, "the same from each cell alone, µΩ·cm": [76.6, 91.7, 87.5], "the same from η of 0.2 to 0.6 eV, µΩ·cm": 90.8, "the same for the perfect crystal, which should give zero, µΩ·cm": 1.1, "states at the Fermi level, per eV and atom": 0.32, "the perfect crystal's states there": 0.36}, "PBEsol": {"the residual resistivity, in µΩ·cm": 80.6, "the same from each cell alone, µΩ·cm": [70.9, 87.9, 83.0], "the same from η of 0.2 to 0.6 eV, µΩ·cm": 86.4, "the same for the perfect crystal, which should give zero, µΩ·cm": 1.4, "states at the Fermi level, per eV and atom": 0.35, "the perfect crystal's states there": 0.39}, "LDA": {"the residual resistivity, in µΩ·cm": 80.1, "the same from each cell alone, µΩ·cm": [69.9, 88.1, 82.3], "the same from η of 0.2 to 0.6 eV, µΩ·cm": 85.9, "the same for the perfect crystal, which should give zero, µΩ·cm": 1.4, "states at the Fermi level, per eV and atom": 0.35, "the perfect crystal's states there": 0.4}}, "the methods' range, as % of their mean": 6, "the resistivity over the number of defects for each 100 of all the sites, µΩ·cm": {"r²SCAN": 7.2, "PBEsol": 6.8, "LDA": 6.7}, "each element's rough share of the states at the Fermi level within the atoms' spheres, in r²SCAN, %": {"Ti": 54, "Si": 15, "W": 31}, "the relaxed cells, in PBEsol": {"density, g/cm³": 6.23, "the perfect crystal's density, g/cm³": 4.18, "swelling over the perfect crystal with as many sites, % by volume (unsure by 0.5 points or more)": -1.6, "the largest principal strain of any cell against the perfect crystal, at equal volumes, % (unsure by up to 2 points)": 1.1, "rms move of the atoms from their sites, Å": 0.04, "shortest and typical distance from an atom of the first element to the nearest of the second, Å": {"W–W": [3.15, 3.19], "W–Ti": [3.12, 3.16], "W–Si": [2.53, 2.54], "Ti–Ti": [3.12, 3.15], "Ti–Si": [2.51, 2.52], "Si–Si": [2.47, 2.49]}}, "the first cell": {"vectors, Å": [[-4.684, -12.239, 4.276], [4.677, 4.066, 12.781], [-11.707, 8.152, 4.258]], "atoms, Å": [["Si", -15.23, -3.31, 10.64], ["Si", -3.53, -8.91, 6.4], ["Si", -14.04, -2.82, 12.8], ["Si", -2.34, -5.37, 8.53], ["Si", -3.51, -3.38, 6.41], ["Si", -3.5, -0.72, 6.41], ["Si", -2.34, -2.75, 8.53], ["Si", -2.35, 2.73, 8.52], ["Si", -1.18, 0.74, 6.39], ["Si", -1.19, 3.29, 6.4], ["Si", 0.0, 1.27, 8.53], ["Si", -4.67, -5.38, 12.79], ["Si", -3.51, -7.43, 10.68], ["Si", -3.51, -4.8, 10.66], ["Si", -2.34, -6.84, 12.8], ["Si", -2.34, -1.34, 12.79], ["Si", -1.17, -3.38, 10.64], ["Si", -1.19, -0.75, 10.66], ["Si", -0.01, -2.81, 12.78], ["Si", -0.01, 2.75, 12.8], ["Si", 1.17, 0.76, 10.67], ["Si", 1.17, 3.31, 10.67], ["Si", 2.33, 1.32, 12.8], ["Si", -2.35, -5.43, 17.05], ["Si", -1.18, -7.48, 14.92], ["Si", -1.18, -4.85, 14.91], ["Si", -4.68, -10.92, 4.25], ["Si", -4.68, -5.36, 4.26], ["Si", 1.17, -3.3, 14.91], ["Si", 1.18, -0.78, 14.93], ["Si", -2.33, -6.87, 4.28], ["Si", -2.35, -1.34, 4.28], ["Si", -1.19, -3.33, 2.15], ["Si", -1.17, -0.76, 2.14], ["Si", -11.71, 5.41, 8.52], ["Si", -4.68, -9.44, 8.52], ["Si", -5.84, 0.7, 6.41], ["Si", -5.86, 3.33, 6.37], ["Si", -4.69, 1.32, 8.53], ["Si", -9.37, -5.39, 12.79], ["Si", -3.51, 4.84, 6.39], ["Si", -8.22, -4.8, 10.66], ["Si", -2.36, 5.37, 8.55], ["Si", -7.02, -1.34, 12.78], ["Si", -5.86, -3.38, 10.67], ["Si", -5.87, -0.72, 10.66], ["Si", -4.69, -2.78, 12.79], ["Si", -4.69, 2.75, 12.78], ["Si", -3.52, 0.71, 10.66], ["Si", -3.51, 3.32, 10.65], ["Si", -2.36, 1.31, 12.78], ["Si", -2.36, 6.84, 12.78], ["Si", -1.2, 4.84, 10.67], ["Si", -5.87, -4.85, 14.91], ["Si", 0.0, 5.34, 12.79], ["Si", -4.69, -1.34, 17.04], ["Si", -3.49, -3.35, 14.9], ["Si", -3.52, -0.76, 14.91], ["Si", -2.34, -2.78, 17.04], ["Si", -7.03, -1.28, 4.27], ["Si", -1.18, 0.78, 14.92], ["Si", -1.17, 3.33, 14.93], ["Si", -4.66, -2.8, 4.27], ["Si", -4.68, 2.79, 4.27], ["Si", -3.5, 0.7, 2.14], ["Si", -8.18, -8.95, 6.38], ["Si", -2.34, 1.33, 4.25], ["Si", -7.04, -5.36, 8.53], ["Si", -5.87, -7.37, 6.39], ["Si", -5.87, -4.84, 6.42], ["Si", -4.69, -6.91, 8.56], ["Si", -4.67, -1.3, 8.55], ["Si", -8.2, 4.79, 6.38], ["Si", -8.2, 7.38, 6.39], ["Si", -7.03, 5.33, 8.51], ["Si", -11.72, -1.31, 12.8], ["Si", -10.54, -3.33, 10.66], ["Si", -10.55, -0.75, 10.64], ["Si", -9.38, -2.76, 12.8], ["Si", -9.37, 2.75, 12.77], ["Si", -8.2, 0.74, 10.66], ["Si", -8.21, 3.35, 10.64], ["Si", -7.02, 1.3, 12.79], ["Si", -7.03, 6.9, 12.79], ["Si", -5.86, 4.83, 10.67], ["Si", -5.83, 7.38, 10.66], ["Si", -4.67, 5.34, 12.78], ["Si", -9.37, -1.34, 17.07], ["Si", -8.21, -3.37, 14.93], ["Si", -8.2, -0.8, 14.91], ["Si", -7.04, -2.78, 17.04], ["Si", -7.01, 2.73, 17.04], ["Si", -5.84, 0.72, 14.9], ["Si", -5.86, 3.34, 14.91], ["Si", -4.68, 1.31, 17.04], ["Si", -9.34, 2.8, 4.25], ["Si", -3.52, 4.76, 14.92], ["Si", -3.52, 7.42, 14.9], ["Si", -7.03, 1.23, 4.27], ["Si", -11.71, -5.34, 8.51], ["Si", -10.53, -7.41, 6.39], ["Si", -10.52, -4.83, 6.39], ["Si", -9.36, -6.88, 8.5], ["Si", -9.37, -1.32, 8.53], ["Si", -8.22, -3.33, 6.39], ["Si", -8.2, -0.72, 6.41], ["Si", -7.04, -2.79, 8.54], ["Si", -7.03, 2.79, 8.54], ["Si", -12.88, 0.7, 10.67], ["Si", -1.17, -4.79, 6.39], ["Si", -11.73, 1.33, 12.78], ["Si", 0.0, -1.28, 8.53], ["Si", -10.55, 4.79, 10.64], ["Si", -10.53, 7.41, 10.67], ["Si", -9.36, 5.31, 12.77], ["Si", 2.35, 2.78, 8.53], ["Si", -8.19, 8.9, 10.67], ["Si", -12.87, -0.72, 14.93], ["Si", -7.03, 9.45, 12.8], ["Si", 0.0, -5.41, 12.78], ["Si", -10.55, 0.75, 14.92], ["Si", -10.55, 3.31, 14.9], ["Si", -9.37, 1.3, 17.03], ["Si", -9.36, 6.84, 17.06], ["Si", -8.19, 4.81, 14.9], ["Si", -8.2, 7.41, 14.92], ["Si", -7.03, 5.36, 17.07], ["Si", -7.02, 10.89, 17.05], ["Si", -5.84, 8.9, 14.92], ["Si", -10.55, -0.78, 19.18], ["Si", -9.35, 5.4, 4.26], ["Si", -14.05, -1.29, 8.51], ["Si", -8.2, 0.78, 19.17], ["Si", -12.86, -0.78, 6.4], ["Si", -11.69, -2.8, 8.52], ["Si", -11.72, 2.75, 8.52], ["Si", -10.55, 0.71, 6.4], ["Si", -10.54, 3.31, 6.41], ["Si", -9.39, 1.28, 8.53], ["Si", -9.36, 6.85, 8.52], ["Ti", -1.18, -6.14, 10.66], ["Ti", -2.37, -8.16, 8.54], ["Ti", -1.17, 2.04, 10.65], ["Ti", -2.32, 0.0, 8.52], ["Ti", -3.53, -6.14, 14.93], ["Ti", -1.16, -2.06, 14.92], ["Ti", -2.33, -4.09, 12.78], ["Ti", -3.52, -2.04, 2.15], ["Ti", -5.84, -10.21, 6.39], ["Ti", 2.35, 4.08, 12.79], ["Ti", -1.16, -2.05, 6.4], ["Ti", -2.35, -4.07, 4.28], ["Ti", -3.53, 6.12, 10.65], ["Ti", -5.86, -2.05, 14.91], ["Ti", -7.05, -4.1, 12.78], ["Ti", -3.51, 2.02, 14.92], ["Ti", -4.69, -0.02, 12.79], ["Ti", -2.35, 4.06, 12.79], ["Ti", -8.18, -6.11, 6.39], ["Ti", -3.5, 2.02, 6.39], ["Ti", -4.68, 0.01, 4.28], ["Ti", -3.51, -2.06, 10.66], ["Ti", -4.7, -4.08, 8.54], ["Ti", -10.55, -2.05, 14.94], ["Ti", -8.2, 2.04, 14.91], ["Ti", -7.04, 4.05, 12.79], ["Ti", -8.19, -2.1, 19.19], ["Ti", -4.69, 8.15, 12.79], ["Ti", -10.54, -2.04, 6.39], ["Ti", -4.68, 4.04, 17.05], ["Ti", -7.01, 4.08, 4.24], ["Ti", -8.23, -2.06, 10.67], ["Ti", -9.38, -4.09, 8.53], ["Ti", -5.87, 2.03, 10.65], ["Ti", -7.03, 0.0, 8.54], ["Ti", -11.7, 4.07, 12.77], ["Ti", -8.2, 10.17, 14.93], ["Ti", -9.36, 8.15, 12.8], ["Ti", -10.53, 2.0, 19.16], ["Ti", -11.71, -0.02, 17.05], ["Ti", -12.89, 2.03, 6.4], ["Ti", -10.52, 6.1, 6.41], ["Ti", -10.55, 2.04, 10.65], ["Ti", -11.73, 0.02, 8.53], ["Ti", -9.35, 4.1, 8.51], ["W", -0.02, 4.07, 8.54], ["W", 0.0, -0.01, 12.8], ["W", -3.56, -6.12, 6.42], ["W", -4.68, -8.19, 4.26], ["W", 1.17, 2.03, 6.38], ["W", 0.04, 0.0, 4.25], ["W", -4.69, 4.08, 8.51], ["W", -1.17, 6.11, 14.93], ["W", -4.67, -4.08, 17.04], ["W", -5.85, -2.04, 6.41], ["W", -7.01, -4.12, 4.27], ["W", -5.89, -6.12, 10.67], ["W", -7.02, -8.18, 8.52], ["W", -11.73, -4.06, 12.81], ["W", -9.4, -0.02, 12.79], ["W", -5.87, 6.08, 14.93], ["W", -7.02, -0.02, 17.03], ["W", -8.19, 2.05, 6.39], ["W", -5.86, 6.1, 6.35], ["W", 1.2, -2.03, 10.65], ["W", -9.35, 4.05, 17.04], ["W", -7.02, 8.13, 17.06], ["W", -12.91, -2.01, 10.67], ["W", -14.03, -4.1, 8.53], ["W", -8.19, 6.11, 10.64]]}, "run_times": ["relaxations with the learned potential PET-MAD, and not DFT, 4 runs (210 atoms): 18 to 34 s each on 4 vCPUs (AMD EPYC, Intel Xeon).", "PBEsol relaxation, in VASP, 4 runs (210 atoms): 601 to 1,608 s each on 32 vCPUs (AMD EPYC, Intel Xeon).", "r²SCAN single point with optical matrix elements, in VASP, 6 runs (210 atoms): 1,584 to 3,579 s each on 32 vCPUs (AMD EPYC, Intel Xeon).", "PBEsol single point with optical matrix elements, in VASP, 6 runs (210 atoms): 1,251 to 2,356 s each on 32 vCPUs (AMD EPYC, Intel Xeon).", "LDA single point with optical matrix elements, in VASP, 6 runs (210 atoms): 875 to 3,042 s each on 32 vCPUs (AMD EPYC, Intel Xeon)."]}